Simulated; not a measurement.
{"formula": "AgBiZrS4", "space_group": "Imma", "property": "surface energy and band edges", "of": {"face": "(1 1 0)", "terminations": ["Ag, with S at 1.23 Å beneath it as cut", "S, with BiZrS2 at 0.14 Å beneath it as cut"]}, "method": {"name": "r²SCAN on a slab", "program": "dft"}, "notes": ["The cut breaks 3.2 Ag–S (2.56 to 2.57 Å), 3.2 Bi–S (2.78 Å) and 3.2 Zr–S (2.61 Å) bonds per nm², for the two new faces together.", "The slab's two sides differ, so its energy and stress are their means, and any pair of numbers is in the order of the terminations.", "The slab is bare and stoichiometric. A learned potential (PET-OMat) chose its cut.", "The values leave out spin–orbit coupling.", "The remaining notes are on the crystal's structure and ground state.", "r²SCAN puts Cu's and Ag's filled d levels too high, so such a compound's gap is typically 0.6 to 1.1 eV too narrow, and can close."], "caution": "Some of these results are doubtful; see the notes after them.", "structure": {"cell": {"a": 7.638, "b": 7.91, "c": 11.264}, "sites": [["Ag", "4e", 0, 0.25, 0.6313], ["Bi", "4a", 0, 0, 0], ["Zr", "4c", 0.25, 0.25, 0.25], ["S", "8h", 0, 0.0256, 0.2476], ["S", "8i", 0.2458, 0.25, 0.477]], "relaxed_in": "r²SCAN", "starting_structure": "a calculated one from the Alexandria database", "slab": {"atoms": 42, "thickness_A": 16.5, "surface_cell": {"a": 7.87, "b": 7.87, "gamma": 91.4}}}, "values": {"mean_surface_energy_J_per_m2": null, "ionisation_energy_eV": null, "electron_affinity_eV": null}, "ground_state": {"method": "r²SCAN", "program": "dft", "energy_above_hull_meV_per_atom": 0, "magnetic_order": "none"}, "notes_on_the_results": {"notes": ["As cut, the slab seems to have an electric field inside, from a polar cut or from charge that passes between its sides, and it wasn't relaxed. Another termination of this face needn't have one. Such a field tilts a slab's levels, and makes its energy depend on its thickness. So its figures are unreliable, and none is given as a value."], "on_the_method": {"known_error": "None applies, since it gives no value."}}, "run_times": {"this_property": ["The learned potential PET-OMat, first guess at the structure, which DFT may not use (14 atoms): 10 s on 4 vCPUs (AMD EPYC).", "The learned potential PET-OMat, screening and relaxations of candidate slabs, 3 runs (at most 128 atoms): from 66 s (1 face) to 11 min (12 faces) on 16 vCPUs, summing to 14 min.", "r²SCAN relaxation in a fixed cell, 6 runs (6 k-points, cell with vacuum): from 1.9 min (56 atoms, 6 steps) to 7.4 min (84 atoms, 11 steps) on 16 vCPUs (Intel Xeon), summing to 19 min.", "r²SCAN single point, 12 runs: from 18 s (28 atoms, 30 k-points) to 2.0 min (42 atoms, 49 k-points, cell with vacuum) on 16 vCPUs, summing to 9.8 min.", "r²SCAN single point, 5 runs: from 25 s (14 atoms, 45 k-points) to 1.9 min (42 atoms, 6 k-points, cell with vacuum) on 4 vCPUs (Intel Xeon), summing to 5.0 min.", "r²SCAN single point with band energies, 3 runs (6 k-points, cell with vacuum): from 2.4 min to 7.1 min (both of those: 84 atoms, bands at 17 k-points) on 16 vCPUs (Intel Xeon), summing to 12 min.", "r²SCAN single point with band energies, 2 runs (14 atoms, bands at 1 k-point): 16 s (3×3×3 k-mesh) and 20 s (48 k-points) on 4 vCPUs (Intel Xeon).", "HSE06 single point with band energies (14 atoms, 48 k-points, bands at 1 k-point): 35 s on 16 vCPUs (AMD EPYC).", "HSE06 single point, 3 runs (cell with vacuum): from 91 s to 1.8 min (both of those: 56 atoms, 2 k-points) on 16 vCPUs (Intel Xeon), summing to 5.1 min.", "Together these used 17 vCPU-hours.", "These runs were for 4 cuts of its faces together."]}}